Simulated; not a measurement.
{"formula": "NaI·2H2O", "space_group": "P-1", "property": "effective masses", "method": {"name": "r²SCAN+rVV10 without spin–orbit coupling or phonons, as the bare bands' conductivity masses, averaged over each edge's carriers at 300 K", "program": "The DFT code and BoltzTraP2 26.3.1", "known_error": "We have no test on bands as narrow as its holes', whose masses depend strongly on the functional, and whose real carriers often hop as small polarons, while in our tests the electrons' masses of 12 semiconductors were 8% off HSE06's."}, "notes": ["A carrier's mass is the harmonic mean over directions.", "The distance to the next band is the least at one k-point, among the states within 0.1 eV of the edge.", "Spin–orbit coupling on its heavy atoms can change the masses markedly.", "Values are capped at 50 mₑ. A heavier mass is only rough, and the interpolation's noise can make it far too light.", "Coordinates of k are in the reciprocal axes of the conventional cell.", "The remaining notes are on the crystal's structure and ground state.", "The gap in r²SCAN+rVV10 is typically 20 to 30% too narrow, by our tests.", "With spin–orbit coupling a gap in r²SCAN+rVV10 is usually too narrow, so it needn't be nearer the real one than the gap without."], "values": {"electron_mass_mₑ": 0.4, "electron_masses_by_direction_mₑ": {"at 13° from a": 0.36, "at 8° from the normal to the ab plane": 0.4, "at 13° from b": 0.44}, "electron_mass_within_layers_mₑ": 0.4, "electron_density_of_states_mass_mₑ": 0.39, "effective_density_of_conduction_states_at_300_K_per_cm3": 6.2e+18, "conduction_bottom_at": "Γ", "distance_to_the_next_conduction_band_eV": 1.75, "hole_mass_mₑ": 4.6, "hole_masses_by_direction_mₑ": {"along [101]": 1.6, "at 19° from [011]": 37, "at 29° from [110]": "over 50"}, "hole_mass_within_layers_mₑ": 6.6, "hole_density_of_states_mass_mₑ": 14, "effective_density_of_valence_states_at_300_K_per_cm3": 1.3e+21, "valence_top_at": "near k = (0.28, 0.43, −0.3)", "distance_to_the_next_valence_band_eV": 0.08}, "structure": {"cell": {"a": 5.857, "b": 7.066, "c": 7.076, "alpha": 109.6, "beta": 98.53, "gamma": 114.44}, "sites": [["Na", "2i", 0.1815, 0.3588, 0.0176], ["O", "2i", 0.2172, 0.7195, 0.2126], ["O", "2i", 0.3802, 0.5133, 0.7894], ["H", "2i", 0.2049, 0.7603, 0.3552], ["H", "2i", 0.2862, 0.3893, 0.6453], ["H", "2i", 0.34, 0.6322, 0.7825], ["H", "2i", 0.3861, 0.8458, 0.2298], ["I", "2i", 0.1318, 0.8768, 0.7223]], "relaxed_in": "r²SCAN+rVV10", "starting_structure": "a measured one from the Crystallography Open Database"}, "ground_state": {"method": "r²SCAN+rVV10", "program": "dft", "energy_above_hull_meV_per_atom": 0, "magnetic_order": "none"}, "notes_on_the_results": {"notes": ["The valence band comes within 0.02 eV of its top at Γ too.", "Holes, whose edge lies at a point near k = (0.28, 0.43, −0.3): 1.61 mₑ along [101], 37.1 at 19° from [011] and 94 at 29° from [110], with a harmonic mean of 4.57. Within the layers the mass runs from 3.44 mₑ at 3° from [1−10] to 77 at 9° from [110], with a harmonic mean of 6.59, or 6.44 with the heavier counted as 50. Their band comes within 0.02 eV of that edge at Γ, where the gap counts as direct. Their density-of-states mass, with all bands and valleys, is 13.9 mₑ. At the edge's own wavevector, the next band lies 0.23 eV lower. Among the states within 0.1 eV of the edge, that vertical distance falls to about 0.08 eV."]}, "run_times": {"this_property": ["r²SCAN+rVV10 single point with band energies, 5 runs (16 atoms, 48 k-points): from 10 s (bands at 123 k-points) to 14 s (bands at 296 k-points) on 16 vCPUs (AMD EPYC), summing to 58 s.", "r²SCAN+rVV10 single point with band energies (16 atoms, 48 k-points, bands at 1 k-point): 10 s on 4 vCPUs (AMD EPYC).", "BoltzTraP2, band interpolation and Boltzmann transport (16 atoms, 4 bands, 650 irreducible k-points): 9 s on 4 vCPUs (AMD EPYC).", "Together these used 17 vCPU-minutes."]}}